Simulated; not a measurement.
{"subject": "A step of wet etching: the Si–N bond of Si(OSiH₃)₂(NH₂)–NHSiH₃, attacked in water by water, with 3 further water molecules", "context": "The cluster is a free molecule that stands for one site of silicon oxynitride, with no lattice to hold it. The etchant is met in rinses and every aqueous bath. Clusters and etchants are crossed systematically, so this needn't be a workable etch, and one step's rate isn't a film's etch rate.", "cluster_smiles": "N[Si:1](O[SiH3])(O[SiH3])[NH:2][SiH3]", "etchant_smiles": "[OH2:3]", "numbered_atoms": "1 is the centre, 2 leaves it, and 3 or an atom like it attacks. Protons on N, O, S and halogens are free to move, so the names are of the starting forms.", "total_charge": 0, "method": {"search": "A learned potential (OrbMol-v2), with a correction for the solvent that we fitted to DFT, searched at random for the complexes, intermediates and saddles, with protons passing directly or by way of the other molecules. It kept only paths on which the named etchant breaks the named bond, though a water may bind the centre too, and which leave the cluster's other bonds whole. So an attack by another of the molecules, on another bond or on a capping group may be faster. Most of that search ran on a quicker network that we taught to copy the potential, which then refined the lowest. All structures are closed shells, so no path by way of radicals, or of the solid's own electrons and holes, was searched.", "structures_and_vibrations": "B3LYP-D4 in PySCF, in a C-PCM continuum of water with SMD's radii (but at least 2 Å for metals), then converged the lowest candidates, followed each saddle downhill to both its ends by relaxations in short steps, and gave the vibrations, by differences of its forces. Its basis is def2-SVP on H to F, and def2-TZVP on heavier atoms without the main groups' f functions, with diffuse functions on N, chalcogens and halogens. Every structure, vibration and energy here is from DFT or beyond. ", "energies": "Final energies are single points by PySCF, in the def2-TZVPD basis with density fitting, in SMD's continuum of water at 25 °C, with SMD18's radii for Br and I and at least 2 Å for each metal. Elements past Kr have def2's scalar-relativistic core potentials, and there is no other relativity, no spin–orbit coupling and no counterpoise correction. The second continuum is C-PCM, with 1.2 times the van der Waals radii (1.32 Å for H, and at least 2.4 Å for metals) and no surface tensions. The values in a vacuum are on the same structures. There most ions with two or more negative charges don't bind their last electrons, which only the basis holds in. CCSD(T) is a composite estimate of its basis limit in a vacuum, with ωB97M-V's solvation energy added: Hartree–Fock in quadruple zeta, MP2's correlation extrapolated from triple and quadruple zeta (both by PySCF), and Psi4's DLPNO-CCSD(T) less its local MP2 in triple zeta, with its normal cut-offs, but for a tight one on pairs and looser ones on triples. The bases are jun-cc-pV(n+d)Z for H, B to F and Al to Cl, cc-pwCVnZ for the d block, and aug-cc-pwCVnZ less its highest diffuse shell for the heavier p block, with core potentials from Cu on. The d block's outer cores and the heavier p block's d shells are correlated, and other cores are frozen. On 14 small reactions of ours, the local approximation was 0.014 eV (0.6% of their mean size) from canonical CCSD(T) on average, and at most 0.04 eV (3%), and bound every complex a little too weakly.", "charges_and_bond_orders": "Charges, Wiberg's bond orders (both in intrinsic atomic orbitals) and frontier levels are ωB97M-V's in SMD. Atoms are numbered by their lines in that point's own structure, and angles are in degrees.", "free_energies": "A free energy adds to each method's energy the zero-point and thermal terms of a rigid rotor and harmonic oscillator, with Grimme's free-rotor entropy for soft modes, at 1 mol/L. Each state is the lowest arrangement that was found for it, with no symmetry number or entropy of conformers, so values are for one bond. Changes of conformer and of hydrogen bonds, the moves of protons away from an intermediate's centre or within the reactants' and products' complexes, and a metal's uptake of water are all taken to be fast.", "barriers_and_rates": "The barrier is the largest rise in free energy along the path, from the separate reactants, their complex, or any intermediate that is reached before that rise's top. B3LYP-D4, with estimated thermal terms, judges which minima off the path are so reached. But where such a minimum seemed deep enough to raise the barrier, and its way in lay within about 30 kJ/mol of that top, ωB97M-V at 25 °C settles it for all methods. Every method's barrier is along the path that is lowest by ωB97M-V, which needn't be its own lowest. Rates are Eyring's, with no tunnelling or recrossing. The continuum is that of pure water at 25 °C at every temperature, which is a rough stand-in for a hot or concentrated bath, and its own entropy is counted in the energy. Bringing molecules together costs a gas's entropy here, so a barrier from the separate reactants probably grows too fast with temperature, by roughly 15 kJ/mol in 100 K, and these rates give no reliable activation energy."}, "known_errors": "These calculations missed their check against measurements, in every method. On 31 measured rates of molecules in water, ωB97M-V's barriers are 13 kJ/mol (17%) off on average, which is over a hundredfold in rate. It orders 49 of 53 clearly different pairs of molecules' rates rightly, but its differences are about as far off as the measured ones are large. Against 19 etch rates of Si, Ge and their compounds, each taken as one site's barrier, it's 27 kJ/mol (30%) off, and orders only 16 of 21 clear pairs rightly, so it doesn't predict selectivities. Its 22 activation energies are 30 kJ/mol (51%) too low on average. No molecule tested an oxidation, fluoride's attack on Si, or any bond of Si or Ge but Si–O, and nothing tested HfO₂, ZrO₂, a low-k film or any III–V compound but AlN. For Si–N bonds, ωB97M-V's barriers are 38 kJ/mol (40%) too low on average against six etch rates of silicon nitride, and they wrongly make it faster than silica in dilute HF. In our own tests, three new searches in place of the one, with an earlier and less thorough way of following them up, moved 102 barriers by 4 kJ/mol (6%) on average, 13 of them by over 10, and by at most 26. Converging and vibrating the structures again in a triple-zeta basis on every atom moved 21 smaller cases' barriers by 1.2 kJ/mol (1.4%) on average, and by at most 4. The forces leave out the grid's response. Adding it, on a finer grid, moved 34 structures' free energies by 0.3 kJ/mol on average (0.4% of a typical barrier), and by at most 3.", "separate_reactants": {"about": "The zero of every level is the cluster alone at 1 mol/L, and the etchant together with its waters at 13.8 mol/L, which is pure water's 55.3 shared among such clusters, each in the continuum.", "cluster": {"centre": "Si2", "centre's_charge": 1.84, "centre's_neighbours": [{"atoms": "Si2–N3", "group": "NH(Si), which leaves", "length_ang": 1.706, "bond_order": 0.78, "charge": -1.2, "hydrogen_bonds_accepted": 0}, {"atoms": "Si2–N1", "group": "NH₂", "length_ang": 1.695, "bond_order": 0.85, "charge": -1.05, "hydrogen_bonds_accepted": 0, "angle_from_the_leaving_atom": 111}, {"atoms": "Si2–O5", "group": "O(Si)", "length_ang": 1.646, "bond_order": 0.68, "charge": -1.02, "hydrogen_bonds_accepted": 0, "angle_from_the_leaving_atom": 103}, {"atoms": "Si2–O7", "group": "O(Si)", "length_ang": 1.642, "bond_order": 0.7, "charge": -1.02, "hydrogen_bonds_accepted": 0, "angle_from_the_leaving_atom": 114}], "highest_filled_eV": -9.885, "lowest_empty_eV": 0.832}, "etchant_with_its_waters": {"molecules": "4 H₂O", "highest_filled_eV": -11.552}}, "mechanism": "associative: the centre takes a new group, and the bond breaks afterwards", "lowest_path_found": [{"point": "the reactants' complex", "molecules": "Si₄H₁₂N₂O₂ + 4 H₂O", "free_energy_at_25_C_kJ_per_mol": {"ωB97M-V": 17.5, "PBE0-D3(BJ)": 11.3, "r²SCAN-D4": 13.2, "LC-ωPBE-D3(BJ)": 17.3, "ωB97M-V in C-PCM": 20.6}, "energy_without_thermal_terms_by_ωB97M-V_kJ_per_mol": -33.1, "centre": "Si2", "centre's_charge": 1.85, "centre's_neighbours": [{"atoms": "Si2–N7", "group": "NH(Si), which leaves", "length_ang": 1.699, "bond_order": 0.8, "charge": -1.21, "hydrogen_bonds_accepted": 0}, {"atoms": "Si2–N1", "group": "NH₂", "length_ang": 1.716, "bond_order": 0.79, "charge": -1.02, "hydrogen_bonds_accepted": 1, "angle_from_the_leaving_atom": 111}, {"atoms": "Si2–O3", "group": "O(Si)", "length_ang": 1.637, "bond_order": 0.71, "charge": -1.01, "hydrogen_bonds_accepted": 0, "angle_from_the_leaving_atom": 114}, {"atoms": "Si2–O5", "group": "O(Si)", "length_ang": 1.639, "bond_order": 0.7, "charge": -1.01, "hydrogen_bonds_accepted": 0, "angle_from_the_leaving_atom": 104}]}, {"point": "saddle 1", "what": "Between the two ends of its descents, Si2–O10 forms, H26 moves from O10 to O11, H30 moves from O11 to O12 and H32 moves from O12 to N1.", "unstable_mode_per_cm": "677i", "that_mode_mostly_changes": ["O12–H30", "O11–H30"], "free_energy_at_25_C_kJ_per_mol": {"ωB97M-V": 86.8, "PBE0-D3(BJ)": 77.4, "r²SCAN-D4": 66.7, "LC-ωPBE-D3(BJ)": 82.6, "ωB97M-V in C-PCM": 93.7}, "energy_without_thermal_terms_by_ωB97M-V_kJ_per_mol": 21.6, "centre": "Si2", "centre's_charge": 1.77, "centre's_neighbours": [{"atoms": "Si2–N7", "group": "NH(Si), which leaves", "length_ang": 1.739, "bond_order": 0.76, "charge": -1.17, "hydrogen_bonds_accepted": 0}, {"atoms": "Si2–N1", "group": "NH₂", "length_ang": 1.768, "bond_order": 0.71, "charge": -0.98, "hydrogen_bonds_accepted": 1, "angle_from_the_leaving_atom": 124}, {"atoms": "Si2–O3", "group": "O(Si)", "length_ang": 1.768, "bond_order": 0.53, "charge": -1.03, "hydrogen_bonds_accepted": 0, "angle_from_the_leaving_atom": 90}, {"atoms": "Si2–O5", "group": "O(Si)", "length_ang": 1.711, "bond_order": 0.6, "charge": -1.0, "hydrogen_bonds_accepted": 1, "angle_from_the_leaving_atom": 120}, {"atoms": "Si2–O10", "group": "OH", "length_ang": 1.842, "bond_order": 0.48, "charge": -0.85, "hydrogen_bonds_accepted": 1, "angle_from_the_leaving_atom": 91}], "other_changing_bonds": [{"atoms": "N1–H32", "length_ang": 1.678, "bond_order": 0.17}, {"atoms": "O10–H26", "length_ang": 1.435, "bond_order": 0.25}, {"atoms": "O11–H26", "length_ang": 1.066, "bond_order": 0.59}, {"atoms": "O11–H30", "length_ang": 1.168, "bond_order": 0.46}, {"atoms": "O12–H30", "length_ang": 1.26, "bond_order": 0.38}, {"atoms": "O12–H32", "length_ang": 1.027, "bond_order": 0.67}]}, {"point": "intermediate 1", "what": "an adduct", "molecules": "Si₄H₁₄N₂O₃ + 3 H₂O", "free_energy_at_25_C_kJ_per_mol": {"ωB97M-V": -5.5, "PBE0-D3(BJ)": -4.2, "r²SCAN-D4": -10.6, "LC-ωPBE-D3(BJ)": -5.6, "ωB97M-V in C-PCM": -0.8}, "energy_without_thermal_terms_by_ωB97M-V_kJ_per_mol": -78.5, "centre": "Si2", "centre's_charge": 1.8, "centre's_neighbours": [{"atoms": "Si2–N7", "group": "NH(Si), which leaves", "length_ang": 1.751, "bond_order": 0.72, "charge": -1.17, "hydrogen_bonds_accepted": 1}, {"atoms": "Si2–N1", "group": "NH₃", "length_ang": 2.024, "bond_order": 0.41, "charge": -0.76, "hydrogen_bonds_accepted": 0, "angle_from_the_leaving_atom": 88}, {"atoms": "Si2–O3", "group": "O(Si)", "length_ang": 1.739, "bond_order": 0.54, "charge": -1.02, "hydrogen_bonds_accepted": 0, "angle_from_the_leaving_atom": 91}, {"atoms": "Si2–O5", "group": "O(Si)", "length_ang": 1.676, "bond_order": 0.66, "charge": -1.02, "hydrogen_bonds_accepted": 0, "angle_from_the_leaving_atom": 120}, {"atoms": "Si2–O9", "group": "OH", "length_ang": 1.662, "bond_order": 0.74, "charge": -0.92, "hydrogen_bonds_accepted": 0, "angle_from_the_leaving_atom": 122}]}, {"point": "saddle 2", "what": "Between the two ends of its descents, H26 moves from O9 to O11 and H29 moves from O11 to N7.", "unstable_mode_per_cm": "814i", "that_mode_mostly_changes": ["O11–H29", "N7–H29"], "free_energy_at_25_C_kJ_per_mol": {"ωB97M-V": 49.9, "PBE0-D3(BJ)": 39.6, "r²SCAN-D4": 30.8, "LC-ωPBE-D3(BJ)": 40.8, "ωB97M-V in C-PCM": 55.1}, "energy_without_thermal_terms_by_ωB97M-V_kJ_per_mol": -10.2, "centre": "Si2", "centre's_charge": 1.83, "centre's_neighbours": [{"atoms": "Si2–N7", "group": "NH₂(Si), which leaves", "length_ang": 1.906, "bond_order": 0.52, "charge": -1.03, "hydrogen_bonds_accepted": 0}, {"atoms": "Si2–N1", "group": "NH₃", "length_ang": 1.985, "bond_order": 0.42, "charge": -0.75, "hydrogen_bonds_accepted": 0, "angle_from_the_leaving_atom": 179}, {"atoms": "Si2–O3", "group": "O(Si)", "length_ang": 1.652, "bond_order": 0.69, "charge": -1.01, "hydrogen_bonds_accepted": 0, "angle_from_the_leaving_atom": 94}, {"atoms": "Si2–O5", "group": "O(Si)", "length_ang": 1.652, "bond_order": 0.67, "charge": -1.01, "hydrogen_bonds_accepted": 0, "angle_from_the_leaving_atom": 91}, {"atoms": "Si2–O9", "group": "OH", "length_ang": 1.66, "bond_order": 0.74, "charge": -0.91, "hydrogen_bonds_accepted": 1, "angle_from_the_leaving_atom": 94}], "other_changing_bonds": [{"atoms": "N7–H29", "length_ang": 1.215, "bond_order": 0.51}, {"atoms": "O11–H29", "length_ang": 1.308, "bond_order": 0.35}]}, {"point": "intermediate 2", "what": "an adduct", "molecules": "Si₄H₁₄N₂O₃ + 3 H₂O", "free_energy_at_25_C_kJ_per_mol": {"ωB97M-V": 18.9, "PBE0-D3(BJ)": 14.9, "r²SCAN-D4": 8.8, "LC-ωPBE-D3(BJ)": 11.4, "ωB97M-V in C-PCM": 33.3}, "energy_without_thermal_terms_by_ωB97M-V_kJ_per_mol": -37.8, "centre": "Si2", "centre's_charge": 1.81, "centre's_neighbours": [{"atoms": "Si2–N7", "group": "NH₂(Si), which leaves", "length_ang": 2.074, "bond_order": 0.36, "charge": -0.93, "hydrogen_bonds_accepted": 0}, {"atoms": "Si2–N1", "group": "NH₃", "length_ang": 1.969, "bond_order": 0.43, "charge": -0.76, "hydrogen_bonds_accepted": 0, "angle_from_the_leaving_atom": 175}, {"atoms": "Si2–O3", "group": "O(Si)", "length_ang": 1.657, "bond_order": 0.67, "charge": -1.01, "hydrogen_bonds_accepted": 0, "angle_from_the_leaving_atom": 87}, {"atoms": "Si2–O5", "group": "O(Si)", "length_ang": 1.649, "bond_order": 0.68, "charge": -1.01, "hydrogen_bonds_accepted": 0, "angle_from_the_leaving_atom": 89}, {"atoms": "Si2–O9", "group": "O", "length_ang": 1.595, "bond_order": 0.92, "charge": -1.03, "hydrogen_bonds_accepted": 3, "angle_from_the_leaving_atom": 91}], "imaginary_modes_counted_as_real_per_cm": ["8i"]}, {"point": "saddle 3", "what": "Between the two ends of its descents, Si2–N7 breaks.", "unstable_mode_per_cm": "146i", "that_mode_mostly_changes": ["Si2–N7"], "free_energy_at_25_C_kJ_per_mol": {"ωB97M-V": 17.8, "PBE0-D3(BJ)": 17.5, "r²SCAN-D4": 9.8, "LC-ωPBE-D3(BJ)": 14.4, "ωB97M-V in C-PCM": 31.1}, "energy_without_thermal_terms_by_ωB97M-V_kJ_per_mol": -33.9, "note": "By ωB97M-V, with the thermal terms, it lies under a neighbouring minimum, and so is no barrier from that side.", "centre": "Si2", "centre's_charge": 1.84, "centre's_neighbours": [{"atoms": "Si2–N7", "group": "NH₂(Si), which leaves", "length_ang": 2.424, "bond_order": 0.2, "charge": -0.96, "hydrogen_bonds_accepted": 0}, {"atoms": "Si2–N1", "group": "NH₃", "length_ang": 1.913, "bond_order": 0.46, "charge": -0.76, "hydrogen_bonds_accepted": 0, "angle_from_the_leaving_atom": 176}, {"atoms": "Si2–O3", "group": "O(Si)", "length_ang": 1.633, "bond_order": 0.71, "charge": -1.01, "hydrogen_bonds_accepted": 0, "angle_from_the_leaving_atom": 84}, {"atoms": "Si2–O5", "group": "O(Si)", "length_ang": 1.636, "bond_order": 0.7, "charge": -1.01, "hydrogen_bonds_accepted": 0, "angle_from_the_leaving_atom": 84}, {"atoms": "Si2–O9", "group": "O", "length_ang": 1.58, "bond_order": 0.96, "charge": -1.03, "hydrogen_bonds_accepted": 3, "angle_from_the_leaving_atom": 85}], "other_imaginary_modes_counted_as_real_per_cm": ["16i"]}, {"point": "the products' complex", "molecules": "Si₃H₁₁NO₄ + SiH₅N + 2 H₂O", "free_energy_at_25_C_kJ_per_mol": {"ωB97M-V": -33.5, "PBE0-D3(BJ)": -31.6, "r²SCAN-D4": -41.9, "LC-ωPBE-D3(BJ)": -30.6, "ωB97M-V in C-PCM": -30.7}, "energy_without_thermal_terms_by_ωB97M-V_kJ_per_mol": -100.1, "centre": "Si2", "centre's_charge": 1.84, "centre's_neighbours": [{"atoms": "Si2–N7", "group": "NH₂(Si), which leaves", "length_ang": 3.936, "bond_order": 0, "charge": -1.01, "hydrogen_bonds_accepted": 1}, {"atoms": "Si2–N1", "group": "NH₃", "length_ang": 2.004, "bond_order": 0.41, "charge": -0.76, "hydrogen_bonds_accepted": 0}, {"atoms": "Si2–O3", "group": "O(Si)", "length_ang": 1.673, "bond_order": 0.66, "charge": -1.03, "hydrogen_bonds_accepted": 0}, {"atoms": "Si2–O5", "group": "O(Si)", "length_ang": 1.734, "bond_order": 0.57, "charge": -1.03, "hydrogen_bonds_accepted": 0}, {"atoms": "Si2–O9", "group": "OH", "length_ang": 1.657, "bond_order": 0.74, "charge": -0.92, "hydrogen_bonds_accepted": 0}, {"atoms": "Si2–O12", "group": "OH", "length_ang": 1.683, "bond_order": 0.68, "charge": -0.9, "hydrogen_bonds_accepted": 1}], "imaginary_modes_counted_as_real_per_cm": ["9i"]}], "barrier": {"at_25_C_kJ_per_mol": {"ωB97M-V": 86.8, "PBE0-D3(BJ)": 77.4, "r²SCAN-D4": 66.7, "LC-ωPBE-D3(BJ)": 82.6, "ωB97M-V in C-PCM": 93.7}, "range_over_the_methods_kJ_per_mol": 27.0, "that_range_as_percent_of_ωB97M-V's_barrier": 31, "by_ωB97M-V_it_runs": "from the separate reactants to saddle 1", "its_parts_by_ωB97M-V_kJ_per_mol": {"energy_in_a_vacuum": 32.3, "the_continuum": -10.7, "zero_point_energy": 6.6, "thermal_enthalpy": -9.6, "minus_T_times_entropy": 68.2}, "the_same_rise_by_the_structures'_B3LYP-D4_kJ_per_mol": 91.8}, "rates": [{"celsius": 25, "barrier_by_ωB97M-V_kJ_per_mol": 86.8, "log10_of_the_rate_per_second_in_pure_water": {"ωB97M-V": -2.4, "PBE0-D3(BJ)": -0.8, "r²SCAN-D4": 1.1, "LC-ωPBE-D3(BJ)": -1.7, "ωB97M-V in C-PCM": -3.6}}, {"celsius": 80, "barrier_by_ωB97M-V_kJ_per_mol": 99.0, "log10_of_the_rate_per_second_in_pure_water": {"ωB97M-V": -1.8, "PBE0-D3(BJ)": -0.4, "r²SCAN-D4": 1.2, "LC-ωPBE-D3(BJ)": -1.2, "ωB97M-V in C-PCM": -2.8}}, {"celsius": 160, "barrier_by_ωB97M-V_kJ_per_mol": 116.8, "log10_of_the_rate_per_second_in_pure_water": {"ωB97M-V": -1.1, "PBE0-D3(BJ)": 0.0, "r²SCAN-D4": 1.3, "LC-ωPBE-D3(BJ)": -0.6, "ωB97M-V in C-PCM": -2.0}}], "another_path": {"mechanism": "associative: the centre takes a new group, and the bond breaks afterwards", "points": ["the reactants' complex", {"point": "saddle 4", "what": "Between the two ends of its descents, Si2–O10 forms.", "unstable_mode_per_cm": "67i", "that_mode_mostly_changes": ["Si2–O10"], "free_energy_at_25_C_kJ_per_mol": {"ωB97M-V": 48.3, "PBE0-D3(BJ)": 51.2, "r²SCAN-D4": 46.2, "LC-ωPBE-D3(BJ)": 50.0, "ωB97M-V in C-PCM": 51.4}, "energy_without_thermal_terms_by_ωB97M-V_kJ_per_mol": -6.4, "note": "By ωB97M-V, with the thermal terms, it lies under a neighbouring minimum, and so is no barrier from that side.", "centre": "Si2", "centre's_charge": 1.79, "centre's_neighbours": [{"atoms": "Si2–N7", "group": "NH(Si), which leaves", "length_ang": 1.718, "bond_order": 0.78, "charge": -1.18, "hydrogen_bonds_accepted": 0}, {"atoms": "Si2–N1", "group": "NH₂", "length_ang": 1.737, "bond_order": 0.76, "charge": -1.0, "hydrogen_bonds_accepted": 1, "angle_from_the_leaving_atom": 124}, {"atoms": "Si2–O3", "group": "O(Si)", "length_ang": 1.692, "bond_order": 0.61, "charge": -1.01, "hydrogen_bonds_accepted": 0, "angle_from_the_leaving_atom": 96}, {"atoms": "Si2–O5", "group": "O(Si)", "length_ang": 1.661, "bond_order": 0.68, "charge": -1.01, "hydrogen_bonds_accepted": 0, "angle_from_the_leaving_atom": 117}, {"atoms": "Si2–O10", "group": "OH₂", "length_ang": 2.245, "bond_order": 0.23, "charge": -0.75, "hydrogen_bonds_accepted": 0, "angle_from_the_leaving_atom": 83}]}, {"point": "intermediate 3", "what": "an adduct", "molecules": "Si₄H₁₄N₂O₃ + 3 H₂O", "free_energy_at_25_C_kJ_per_mol": {"ωB97M-V": 48.7, "PBE0-D3(BJ)": 50.6, "r²SCAN-D4": 45.2, "LC-ωPBE-D3(BJ)": 49.3, "ωB97M-V in C-PCM": 52.2}, "energy_without_thermal_terms_by_ωB97M-V_kJ_per_mol": -8.6, "centre": "Si2", "centre's_charge": 1.78, "centre's_neighbours": [{"atoms": "Si2–N7", "group": "NH(Si), which leaves", "length_ang": 1.724, "bond_order": 0.77, "charge": -1.18, "hydrogen_bonds_accepted": 0}, {"atoms": "Si2–N1", "group": "NH₂", "length_ang": 1.743, "bond_order": 0.75, "charge": -1.0, "hydrogen_bonds_accepted": 1, "angle_from_the_leaving_atom": 125}, {"atoms": "Si2–O3", "group": "O(Si)", "length_ang": 1.713, "bond_order": 0.58, "charge": -1.02, "hydrogen_bonds_accepted": 0, "angle_from_the_leaving_atom": 94}, {"atoms": "Si2–O5", "group": "O(Si)", "length_ang": 1.671, "bond_order": 0.67, "charge": -1.02, "hydrogen_bonds_accepted": 0, "angle_from_the_leaving_atom": 118}, {"atoms": "Si2–O10", "group": "OH₂", "length_ang": 2.089, "bond_order": 0.3, "charge": -0.73, "hydrogen_bonds_accepted": 0, "angle_from_the_leaving_atom": 85}]}, {"point": "saddle 5", "what": "Between the two ends of its descents, H25 moves from O9 to O12, H29 moves from O11 to O9 and H31 moves from O12 to N1.", "unstable_mode_per_cm": "643i", "that_mode_mostly_changes": ["O12–H25", "O9–H25"], "free_energy_at_25_C_kJ_per_mol": {"ωB97M-V": 88.5, "PBE0-D3(BJ)": 77.7, "r²SCAN-D4": 68.9, "LC-ωPBE-D3(BJ)": 79.7, "ωB97M-V in C-PCM": 95.9}, "energy_without_thermal_terms_by_ωB97M-V_kJ_per_mol": 39.3, "centre": "Si2", "centre's_charge": 1.81, "centre's_neighbours": [{"atoms": "Si2–N7", "group": "NH(Si), which leaves", "length_ang": 1.715, "bond_order": 0.81, "charge": -1.17, "hydrogen_bonds_accepted": 0}, {"atoms": "Si2–N1", "group": "NH₃", "length_ang": 1.853, "bond_order": 0.55, "charge": -0.8, "hydrogen_bonds_accepted": 0, "angle_from_the_leaving_atom": 120}, {"atoms": "Si2–O3", "group": "O(Si)", "length_ang": 1.722, "bond_order": 0.57, "charge": -1.02, "hydrogen_bonds_accepted": 0, "angle_from_the_leaving_atom": 92}, {"atoms": "Si2–O5", "group": "O(Si)", "length_ang": 1.657, "bond_order": 0.7, "charge": -1.01, "hydrogen_bonds_accepted": 0, "angle_from_the_leaving_atom": 127}, {"atoms": "Si2–O11", "group": "OH₂", "length_ang": 1.897, "bond_order": 0.41, "charge": -0.74, "hydrogen_bonds_accepted": 0, "angle_from_the_leaving_atom": 87}], "other_changing_bonds": [{"atoms": "N1–H31", "length_ang": 1.094, "bond_order": 0.67}, {"atoms": "O9–H25", "length_ang": 1.148, "bond_order": 0.5}, {"atoms": "O9–H29", "length_ang": 1.45, "bond_order": 0.24}, {"atoms": "O11–H29", "length_ang": 1.057, "bond_order": 0.6}, {"atoms": "O12–H25", "length_ang": 1.291, "bond_order": 0.37}, {"atoms": "O12–H31", "length_ang": 1.569, "bond_order": 0.19}]}, "intermediate 1", "saddle 2", "intermediate 2", "saddle 3", "the products' complex"], "barrier_at_25_C_kJ_per_mol": {"ωB97M-V": 88.5, "PBE0-D3(BJ)": 77.7, "r²SCAN-D4": 68.9, "LC-ωPBE-D3(BJ)": 79.7, "ωB97M-V in C-PCM": 95.9}}, "net_reaction": {"about": "That bond's reaction with the neutral reagent, between separate molecules in the continuum with no explicit water, each at 1 mol/L but for water, which is pure. Against eight measured equilibria, ωB97M-V's net reactions are 28 kJ/mol (109%) too favourable for the four in which HF replaces a borate's OH, and 6 (47%) off on average for the rest.", "smiles": "N[Si](N[SiH3])(O[SiH3])O[SiH3] + O >> N[SiH3] + N[Si](O)(O[SiH3])O[SiH3]", "free_energy_at_25_C_kJ_per_mol": {"ωB97M-V": -33.4, "PBE0-D3(BJ)": -29.7, "r²SCAN-D4": -36.4, "LC-ωPBE-D3(BJ)": -27.2, "CCSD(T)": -32.9, "ωB97M-V in C-PCM": -37.7}, "energy_without_thermal_terms_by_ωB97M-V_kJ_per_mol": -18.0}, "other_saddles_or_held_points": {"about": "These are the structures' own B3LYP-D4 energies, with no thermal terms, above the reactants' complex. None is on the paths above.", "list": [{"between": ["intermediate 2", "an adduct"], "is_a_saddle": true, "energy_kJ_per_mol": 21.7, "changing_bonds_ang": ["O–H 1.16", "O–H 1.27"]}, {"between": ["intermediate 1", "an adduct"], "is_a_saddle": true, "energy_kJ_per_mol": 26.4, "changing_bonds_ang": ["N–H 1.21", "O–H 1.31"]}, {"between": ["intermediate 1", "an adduct"], "is_a_saddle": true, "energy_kJ_per_mol": 65.3, "changing_bonds_ang": ["N–H 1.57", "O–H 1.20", "O–H 1.06", "O–H 1.23"]}, {"between": ["the reactants' complex", "an adduct"], "is_a_saddle": true, "energy_kJ_per_mol": 67.2, "changing_bonds_ang": ["Si–O 1.82", "O–H 1.20", "O–H 1.47", "O–H 1.22", "O–H 1.05"]}, {"between": ["intermediate 3", "an adduct"], "is_a_saddle": true, "energy_kJ_per_mol": 71.6, "changing_bonds_ang": ["O–H 1.50", "O–H 1.04", "O–H 1.16", "O–H 1.27"]}]}, "starts_in_the_search": 9262, "series": ["Si–NHSiH₃, with NH₂ or OSiH₃ on the centre, in which what changes is the number of OSiH₃ groups on the centre", "Si(OSiH₃)₂(NH₂)–NHSiH₃ with each etchant"], "structures_ang": {"the separate cluster": ["N -2.306 1.366 0.286", "Si -0.895 0.457 0.051", "N -1.250 -1.200 -0.150", "Si -0.404 -2.537 0.558", "O 0.185 0.458 1.293", "Si 1.678 0.960 1.764", "O -0.136 1.143 -1.232", "Si 0.898 0.785 -2.461", "H -2.970 1.105 1.011", "H -2.308 2.371 0.128", "H -2.029 -1.437 -0.765", "H -0.885 -3.776 -0.101", "H -0.645 -2.656 2.021", "H 1.062 -2.414 0.361", "H 2.256 -0.073 2.655", "H 2.553 1.147 0.580", "H 1.569 2.243 2.499", "H 1.756 1.967 -2.706", "H 1.743 -0.380 -2.103", "H 0.127 0.470 -3.688"], "the reactants' complex": ["N 1.656 -1.221 1.214", "Si 0.045 -1.166 0.626", "O -0.623 0.124 1.382", "Si -1.798 1.271 1.306", "O -0.865 -2.482 0.977", "Si -2.005 -3.161 1.946", "N 0.018 -1.076 -1.070", "Si -1.038 -1.937 -2.137", "O 1.672 1.089 -2.388", "O 1.491 3.263 0.779", "O 0.183 3.255 -1.631", "O 2.952 1.066 0.086", "H 2.233 -2.005 0.904", "H 1.787 -1.090 2.218", "H -1.335 2.455 2.066", "H -3.049 0.752 1.909", "H -2.054 1.651 -0.105", "H -1.358 -3.774 3.131", "H -2.708 -4.207 1.168", "H -2.975 -2.132 2.393", "H 0.630 -0.388 -1.523", "H -2.463 -1.795 -1.740", "H -0.741 -3.393 -2.184", "H -0.859 -1.373 -3.498", "H 2.107 1.229 -3.242", "H 1.113 1.891 -2.231", "H 0.980 3.095 1.584", "H 2.030 2.442 0.629", "H 0.553 3.300 -0.714", "H -0.748 3.007 -1.518", "H 2.622 1.043 -0.841", "H 2.546 0.265 0.504"], "saddle 1": ["N -0.405 -1.638 1.012", "Si 0.189 0.006 0.746", "O 1.755 -0.619 0.214", "Si 2.658 -0.355 -1.114", "O -0.107 0.660 -0.808", "Si -0.571 2.173 -1.264", "N 0.972 0.975 1.960", "Si 2.645 0.923 2.363", "O -0.833 -1.057 -2.874", "O -1.458 0.680 1.221", "O -3.409 -0.193 -0.071", "O -2.256 -2.165 -0.868", "H 0.323 -2.347 1.092", "H -1.058 -1.749 1.788", "H 2.803 1.087 -1.454", "H 2.109 -1.045 -2.313", "H 4.020 -0.899 -0.868", "H -2.045 2.283 -1.384", "H 0.025 2.433 -2.598", "H -0.082 3.195 -0.307", "H 0.396 1.596 2.524", "H 3.556 1.380 1.280", "H 2.837 1.861 3.507", "H 3.126 -0.411 2.809", "H -0.440 -0.481 -2.180", "H -2.619 0.215 0.518", "H -1.646 0.643 2.170", "H -0.091 -1.576 -3.221", "H -4.134 -0.426 0.532", "H -2.942 -1.175 -0.500", "H -1.826 -1.896 -1.723", "H -1.491 -2.079 -0.188"], "intermediate 1": ["N -1.745 -0.011 1.193", "Si -0.081 0.654 0.252", "O 1.375 1.250 -0.488", "Si 1.960 1.340 -2.006", "O -0.441 2.125 0.971", "Si 0.349 3.568 0.929", "N 0.832 -0.548 1.139", "Si 2.563 -0.468 1.305", "O -0.785 0.314 -1.215", "O -2.236 -2.891 0.184", "O -3.212 -0.987 -1.504", "O 0.414 -2.919 -0.480", "H -2.569 0.518 0.896", "H -1.957 -1.005 1.033", "H 1.144 2.234 -2.870", "H 2.037 0.007 -2.661", "H 3.335 1.898 -1.935", "H -0.469 4.518 1.726", "H 1.697 3.485 1.541", "H 0.470 4.102 -0.450", "H 0.371 -1.041 1.903", "H 2.923 -1.508 2.309", "H 3.078 0.828 1.809", "H 3.273 -0.805 0.047", "H -3.295 -1.301 -2.417", "H -2.968 -1.785 -0.974", "H 0.619 -2.082 0.003", "H -2.595 -3.778 0.335", "H -1.669 -0.112 -1.281", "H 0.547 -2.704 -1.416", "H -1.291 -3.018 -0.085", "H -1.673 0.123 2.205"], "saddle 2": ["N 2.471 -0.205 -0.917", "Si 0.564 0.303 -0.714", "O 0.560 0.570 -2.344", "Si -0.125 0.285 -3.803", "O 0.223 -1.220 -0.173", "Si 0.491 -2.583 0.692", "N -1.262 0.810 -0.508", "Si -2.499 -0.452 -0.593", "O 1.112 1.466 0.335", "O -0.599 0.309 3.658", "O -1.090 1.992 1.699", "O 2.043 0.169 2.740", "H 2.594 -0.996 -1.557", "H 2.924 -0.461 -0.034", "H -0.025 -1.156 -4.142", "H 0.596 1.087 -4.819", "H -1.557 0.680 -3.790", "H 1.947 -2.852 0.797", "H -0.084 -2.447 2.050", "H -0.168 -3.710 -0.010", "H -1.486 1.570 -1.160", "H -2.259 -1.376 -1.724", "H -3.808 0.217 -0.795", "H -2.526 -1.195 0.684", "H -1.621 2.799 1.745", "H 0.393 1.891 0.882", "H -0.855 1.000 2.973", "H -0.696 0.750 4.515", "H -1.313 1.374 0.567", "H 1.147 0.162 3.149", "H 1.896 0.651 1.904", "H 3.016 0.570 -1.306"], "intermediate 2": ["N -2.332 0.655 -0.456", "Si -0.424 0.195 -0.294", "O -0.634 -1.050 -1.367", "Si -1.087 -2.618 -1.522", "O -0.048 1.627 -1.019", "Si 0.638 3.109 -0.942", "N 1.596 -0.279 -0.300", "Si 2.349 -0.649 -1.880", "O -0.491 -0.003 1.287", "O 1.040 1.697 2.673", "O 0.843 -2.125 2.150", "O -2.629 0.173 2.824", "H -2.557 1.494 0.086", "H -2.945 -0.087 -0.106", "H -2.503 -2.785 -1.106", "H -0.232 -3.490 -0.680", "H -0.940 -3.002 -2.945", "H 2.062 2.994 -0.537", "H -0.078 3.963 0.037", "H 0.561 3.726 -2.287", "H 2.092 0.477 0.186", "H 1.824 0.295 -2.886", "H 2.015 -2.046 -2.220", "H 3.818 -0.494 -1.762", "H 1.946 1.512 2.387", "H 0.284 -1.344 1.868", "H 1.678 -1.083 0.337", "H 0.479 1.050 2.160", "H 0.402 -2.897 1.766", "H -2.303 0.033 3.725", "H -1.813 0.107 2.243", "H -2.612 0.843 -1.423"], "saddle 3": ["N 0.654 0.746 -2.430", "Si -0.007 0.120 -0.748", "O -0.062 -1.439 -1.232", "Si 0.501 -2.971 -1.072", "O -1.447 0.877 -0.916", "Si -2.369 2.171 -0.501", "N -0.991 -0.727 1.299", "Si -2.560 -1.502 1.175", "O 1.143 0.675 0.183", "O 3.200 2.114 -0.692", "O 0.543 2.060 2.383", "O 2.487 -1.115 1.651", "H 0.749 1.767 -2.446", "H 0.044 0.493 -3.216", "H 1.949 -3.015 -1.395", "H -0.248 -3.832 -2.016", "H 0.297 -3.458 0.313", "H -2.533 2.240 0.971", "H -3.693 2.011 -1.144", "H -1.727 3.420 -0.979", "H -0.254 -1.331 1.674", "H -3.550 -0.467 0.806", "H -2.989 -2.142 2.446", "H -2.491 -2.543 0.124", "H -0.992 0.110 1.889", "H 2.426 1.581 -0.352", "H 0.778 1.539 1.565", "H 3.472 2.660 0.060", "H 0.979 1.589 3.108", "H 2.003 -0.451 1.087", "H 3.107 -1.546 1.045", "H 1.583 0.366 -2.643"], "the products' complex": ["N -2.094 0.347 0.472", "Si -0.366 -0.437 1.115", "O -1.103 -0.478 2.617", "Si -0.569 -1.042 4.068", "O 1.078 -1.213 1.683", "Si 2.663 -0.833 1.685", "N -0.051 -0.703 -2.799", "Si 1.579 -0.120 -2.988", "O 0.441 0.932 0.649", "O -1.911 1.321 -2.491", "O -0.678 3.005 -0.757", "O -0.717 -1.665 0.019", "H -2.119 0.568 -0.531", "H -2.862 -0.305 0.650", "H -1.647 -0.762 5.049", "H -0.329 -2.506 4.042", "H 0.664 -0.351 4.520", "H 3.401 -1.954 2.325", "H 3.200 -0.656 0.309", "H 2.953 0.404 2.457", "H -1.243 0.610 -2.717", "H 2.630 -1.125 -2.670", "H 1.775 1.046 -2.096", "H 1.739 0.295 -4.403", "H 0.043 3.491 -1.183", "H -0.008 1.670 0.174", "H -0.281 -1.111 -1.884", "H -2.315 1.589 -3.330", "H -1.118 2.499 -1.486", "H -0.062 -2.378 0.056", "H -0.368 -1.349 -3.525", "H -2.327 1.210 0.971"], "saddle 4": ["N -1.152 1.071 -1.084", "Si 0.239 0.396 -0.291", "O 0.522 1.613 0.850", "Si 0.023 2.877 1.747", "O -0.141 -0.844 0.747", "Si -0.155 -0.989 2.381", "N 1.823 0.405 -0.954", "Si 3.118 1.402 -0.392", "O -3.349 -0.105 0.173", "O -0.102 -1.214 -1.818", "O -2.526 -2.328 -1.211", "O 1.851 -3.086 -1.332", "H -1.332 0.777 -2.042", "H -1.234 2.086 -1.035", "H 0.604 4.139 1.222", "H -1.459 2.994 1.725", "H 0.469 2.698 3.151", "H -0.641 -2.351 2.702", "H 1.205 -0.812 2.949", "H -1.063 0.007 3.005", "H 2.038 -0.198 -1.744", "H 4.302 1.075 -1.231", "H 3.482 1.152 1.027", "H 2.852 2.857 -0.532", "H 1.509 -3.954 -1.064", "H -2.943 -1.578 -0.717", "H 0.562 -1.929 -1.664", "H -4.159 0.317 -0.151", "H -0.978 -1.644 -1.644", "H -3.101 -2.479 -1.976", "H -2.599 0.407 -0.246", "H 2.335 -2.765 -0.554"], "intermediate 3": ["N -1.159 1.066 -1.092", "Si 0.219 0.326 -0.323", "O 0.510 1.551 0.839", "Si -0.007 2.831 1.695", "O -0.176 -0.877 0.766", "Si -0.055 -0.978 2.399", "N 1.831 0.365 -0.932", "Si 3.090 1.369 -0.311", "O -3.375 -0.103 0.135", "O -0.096 -1.172 -1.745", "O -2.527 -2.265 -1.320", "O 1.744 -3.125 -1.330", "H -1.357 0.803 -2.055", "H -1.224 2.080 -1.015", "H 0.294 4.099 0.978", "H -1.474 2.772 1.928", "H 0.683 2.858 3.009", "H -0.521 -2.329 2.793", "H 1.348 -0.803 2.853", "H -0.903 0.033 3.080", "H 2.082 -0.224 -1.723", "H 4.307 1.064 -1.113", "H 3.418 1.105 1.114", "H 2.823 2.825 -0.443", "H 1.372 -3.863 -0.823", "H -2.965 -1.540 -0.806", "H 0.550 -1.912 -1.608", "H -4.179 0.338 -0.178", "H -0.994 -1.591 -1.636", "H -3.062 -2.370 -2.121", "H -2.618 0.412 -0.268", "H 2.419 -2.744 -0.744"], "saddle 5": ["N 0.804 0.672 1.085", "Si -0.087 -0.287 -0.226", "O -0.940 -1.228 0.937", "Si -1.228 -1.903 2.386", "O 0.839 -1.527 -0.816", "Si 0.996 -3.135 -0.504", "N -1.545 0.322 -0.896", "Si -3.142 -0.002 -0.318", "O 0.448 3.282 -1.239", "O 3.463 0.310 -1.645", "O 0.836 0.817 -1.462", "O -0.245 3.114 1.088", "H 0.757 0.248 2.016", "H 1.798 0.802 0.869", "H -2.614 -1.607 2.825", "H -0.282 -1.364 3.403", "H -1.059 -3.377 2.319", "H 2.028 -3.659 -1.429", "H -0.279 -3.856 -0.734", "H 1.436 -3.360 0.894", "H -1.482 0.939 -1.703", "H -3.364 0.451 1.078", "H -3.532 -1.432 -0.397", "H -4.066 0.767 -1.195", "H 0.102 3.281 -0.144", "H -0.303 3.569 -1.778", "H 3.610 -0.610 -1.917", "H 3.927 0.840 -2.313", "H 0.680 1.862 -1.420", "H 1.811 0.640 -1.562", "H 0.386 1.680 1.167", "H 0.249 3.748 1.628"]}, "run_times": ["search by a learned potential (OrbMol-v2) plus a model of solvation (32 atoms): 1,042 s on 32 vCPUs (AMD EPYC).", "convergence of saddles, with the descents to their ends, by B3LYP-D4 in C-PCM water, in PySCF, 10 runs (32 atoms): 555 to 1,793 s each on 16 vCPUs (AMD EPYC).", "relaxation of the lowest candidates by B3LYP-D4 in C-PCM water, in PySCF, 6 runs (32 atoms): 95 to 704 s each on 16 vCPUs (AMD EPYC).", "vibrations by B3LYP-D4 in C-PCM water, in PySCF, 10 runs (32 atoms): 747 to 1,029 s each on 32 vCPUs (AMD EPYC, Intel Xeon).", "search by a learned potential (OrbMol-v2) plus a model of solvation, 3 runs (12 to 20 atoms): 160 to 287 s each on 16 vCPUs (AMD EPYC).", "relaxation of the lowest candidates by B3LYP-D4 in C-PCM water, in PySCF (20 atoms): 224 s on 8 vCPUs (Intel Xeon).", "vibrations by B3LYP-D4 in C-PCM water, in PySCF, 2 runs (16 to 20 atoms): 193 to 406 s each on 16 vCPUs (AMD EPYC, Intel Xeon).", "relaxation of the lowest candidates by B3LYP-D4 in C-PCM water, in PySCF, 4 runs (3 to 16 atoms): 17 to 259 s each on 4 vCPUs (AMD EPYC).", "vibrations by B3LYP-D4 in C-PCM water, in PySCF, 3 runs (3 to 12 atoms): 7 to 235 s each on 4 vCPUs (AMD EPYC, Intel Xeon).", "search by a learned potential (OrbMol-v2) plus a model of solvation, 2 runs (3 to 7 atoms): 10 to 22 s each on 4 vCPUs (AMD EPYC).", "def2-TZVPD single points in PySCF, in four functionals in SMD water, and in ωB97M-V also in C-PCM and a vacuum, 10 runs (32 atoms): 578 to 850 s each on 8 vCPUs (AMD EPYC, Intel Xeon).", "def2-TZVPD single points in PySCF, in four functionals in SMD water, and in ωB97M-V also in C-PCM and a vacuum, 5 runs (3 to 20 atoms): 18 to 316 s each on 4 vCPUs (AMD EPYC)."]}